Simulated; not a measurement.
{"formula": "Ba3In2Al3", "space_group": "P6_3/mmc", "property": "surface energy and work function", "of": {"face": "(1 0 -1 0)", "terminations": ["2 Ba, with 2 Al at 0.80 Å beneath it as cut", "2 Al, with Al at 0.80 Å beneath it as cut"]}, "method": {"name": "r²SCAN on a slab", "program": "dft", "known_error": "In our r²SCAN tests, work functions were 0.2 eV too low on average and up to 0.7 (37 faces of 16 crystals), and five elements' mean surface energies within 21% of measurement; compounds' are untested."}, "notes": ["The surface stress is rough: in our test on one face of a metal, it went from 0.8 to 1.9 N/m with the mesh and the thickness.", "The cut breaks 15.1 Ba–Al (3.58 to 4.10 Å), 10.8 Ba–In (3.56 to 3.92 Å), 6.5 Ba–Ba (4.05 Å) and 4.3 Al–Al (2.78 Å) bonds per nm², for the two new faces together.", "The slab's two sides differ, so its energy and stress are their means, and any pair of numbers is in the order of the terminations.", "The slab is bare and stoichiometric. A learned potential (PET-OMat) chose its cut and starting positions, from which r²SCAN relaxed it, with its middle held. A reconstruction may have been missed, and no other thickness was tried."], "structure": {"cell": {"a": 6.153, "c": 15.094}, "sites": [["Ba", "2a", 0, 0, 0], ["Ba", "4f", "1/3", "2/3", 0.1288], ["In", "4f", "1/3", "2/3", 0.6104], ["Al", "6h", 0.8495, 0.699, 0.25]], "relaxed_in": "r²SCAN", "starting_structure": "a guess, made by putting other elements into another crystal's structure, and relaxing or resizing it with learned potentials", "slab": {"atoms": 32, "thickness_A": 10.7, "surface_cell": {"a": 6.15, "b": 15.09, "gamma": 90.0}}}, "values": {"mean_surface_energy_J_per_m2": 0.71, "work_function_eV": [2.3, 3.17], "mean_tensile_surface_stress_averaged_over_directions_N_per_m": 0.2, "outer_atoms_move_out_from_slab_middle_A": [{"Ba": -0.19}, {"Al": -0.36}]}, "ground_state": {"method": "r²SCAN", "program": "dft", "energy_above_hull_meV_per_atom": 5, "magnetic_order": "none"}, "notes_on_the_results": {"notes": ["Another cut of this face gives 0.71 J/m²."]}, "run_times": {"this_property": ["The learned potential PET-OMat, first guess at the structure, which DFT may not use (16 atoms): 9 s on 4 vCPUs (Intel Xeon).", "The learned potential PET-OMat, screening and relaxations of candidate slabs, 3 runs (at most 112 atoms): from 67 s (1 face) to 4.9 min (14 faces) on 16 vCPUs (Intel Xeon), summing to 7.9 min.", "r²SCAN relaxation in a fixed cell, 6 runs (cell with vacuum): from 39 s (32 atoms, 18 k-points, 7 steps) to 4.8 min (96 atoms, 9 k-points, 7 steps) on 16 vCPUs, summing to 16 min.", "r²SCAN single point, 10 runs: from 26 s (32 atoms, 270 k-points) to 5.5 min (96 atoms, 20 k-points, cell with vacuum) on 16 vCPUs, summing to 15 min.", "Together these used 10 vCPU-hours.", "These runs were for 6 cuts of its faces together."]}}